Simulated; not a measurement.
{"formula": "YCo2Sb2", "space_group": "P4/nmm", "property": "electric field gradients and quadrupole couplings", "method": {"name": "r²SCAN", "program": "dft", "known_error": "In our tests on 74 crystals, none a known magnet or with a U, 83 quadrupole couplings lay typically 10% from the measured ones, but small ones can be far off, and in four salts with nearly degenerate d orbitals Fe's Mössbauer splittings were mostly 1.6 to 3 times too large."}, "notes": ["The gradients are for atoms at rest. Vzz is the tensor's principal value of largest size. A coupling is the size of eQVzz/h, for the isotope's tabulated quadrupole moment Q (Stone, IAEA, INDC(NDS)-0833, 2021). A site's number counts its element's sites in the structure's order.", "Spin–orbit coupling is left out, which can move the gradients at and beside Sb. In our tests it moved some heavy elements' by next to nothing, and Bi's in Bi₂Se₃ by over half.", "The gradients are those of the magnetic state, whose order, uneven filling of the orbitals or slight distortion can give a site a gradient or an asymmetry that the structure's symmetry forbids. Where it makes a site's atoms differ, the largest is given. An NQR line leaves out the hyperfine field of that order, which would split it.", "The remaining notes are on the crystal's structure and ground state.", "r²SCAN puts the magnetic metals Cr, Fe and Co too low in energy beside many of their compounds, so one that has been made can seem unstable, most of all where that element is among its competing phases.", "r²SCAN can give a metal moments that are too large, or that the real one lacks, and can choose the wrong order."], "caution": "Some of these results are doubtful; see the notes after them.", "structure": {"origin_choice": 2, "cell": {"a": 4.36, "c": 9.865}, "sites": [["Y", "2c", 0.25, 0.25, 0.2393], ["Co", "2a", 0.75, 0.25, 0], ["Co", "2c", 0.25, 0.25, 0.62], ["Sb", "2b", 0.75, 0.25, 0.5], ["Sb", "2c", 0.25, 0.25, 0.8686]], "relaxed_in": "r²SCAN", "starting_structure": "a guess, made by putting other elements into a structure that a learned potential had relaxed, and scaling its cell"}, "values": {"sites": {"Y": {"Vzz_1e21_V_per_m2": 0.52, "asymmetry": 0.0}, "Co1": {"Vzz_1e21_V_per_m2": -5.08, "asymmetry": 0.0, "isotope": "59Co", "quadrupole_coupling_size_MHz": 51.6, "highest_NQR_line_MHz": 11.0}, "Co2": {"Vzz_1e21_V_per_m2": -3.3, "asymmetry": 0.0, "isotope": "59Co", "quadrupole_coupling_size_MHz": 33.5, "highest_NQR_line_MHz": 7.18}, "Sb1": {"Vzz_1e21_V_per_m2": -12.2, "asymmetry": 0.0, "Vzz_axis": "along c", "isotope": "121Sb", "quadrupole_coupling_size_MHz": 160, "highest_NQR_line_MHz": 48.0}, "Sb2": {"Vzz_1e21_V_per_m2": -3.29, "asymmetry": 0.0, "Vzz_axis": "along c (towards a neighbouring Co)", "isotope": "121Sb", "quadrupole_coupling_size_MHz": 43.2, "highest_NQR_line_MHz": 13.0}}}, "ground_state": {"method": "r²SCAN", "program": "dft", "energy_above_hull_meV_per_atom": 207, "magnetic_order": "ferromagnetic", "kind_of_order_is_decided_in_this_method": false}, "notes_on_the_results": {"notes": ["By Löwdin's projections, Sb1's p orbital along the axis of Vzz holds 1.31 electrons, and the two across it 1.11 each on average; Sb2's p orbital along the axis of Vzz holds 1.24 electrons, and the two across it 1.26 each on average. These counts move charge from anions to cations, so they compare only between sites with like neighbours, and to about 0.03 electron. In our tests such counts followed large changes of a gradient, but not always those of about 10%.", "At Y, Co1 and Co2, a coarser mesh of k-points may change the gradient by up to a quarter, or by 0.04 × 10²¹ V/m² where it is small.", "The remaining notes are on the crystal's structure and ground state.", "The magnetic order is undecided, since the lowest states are too close to rank with confidence."]}, "run_times": {"this_property": ["r²SCAN single point with electric field gradients, 2 runs (10 atoms, spin-polarised): 55 s (2,028 k-points) and 59 s (968 k-points) on 16 vCPUs (Intel Xeon).", "r²SCAN single point (10 atoms, 512 k-points, spin-polarised): 56 s on 16 vCPUs (Intel Xeon).", "Together these used 45 vCPU-minutes."]}}